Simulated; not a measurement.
{"formula": "Ti6Nb2Al", "space_group": "C2/m", "property": "Bader charges", "method": {"name": "r²SCAN, with Bader's analysis of the density", "program": "our DFT code", "known_error": "In our tests on over 100 crystals, our DFT code's and VASP's mean charges of an element differed by 0.01 e in the median, and by about 0.3 e at most, in perchlorates, where our DFT code's match a calculation with all the electrons."}, "notes": ["Sites are numbered by element in the order of the structure's list, and are given only where an element's atoms differ by 0.05 e or more.", "A Bader charge is not an oxidation state: in a salt it's usually smaller, and in an alloy it also counts how the atoms share the space.", "Our own script averages the atoms' charges, and gives any maximum of the density on a bond between two like atoms of a non-metal or metalloid to those atoms.", "Electrons between the atoms, as in an electride, count as an atom's unless the density has a maximum there."], "values": {"mean_charges_e": {"Ti": 0.5, "Nb": -1.12, "Al": -0.76}, "charges_of_unlike_sites_e": {"Ti1": 0.61, "Ti2": 0.54, "Ti3": 0.35}, "mean_basin_volumes_Å3": {"Ti": 14.5, "Nb": 24.4, "Al": 18.8}}, "structure": {"cell": {"a": 12.451, "b": 3.855, "c": 6.814, "beta": 108.96}, "sites": [["Ti", "4i", 0.1071, 0, 0.6707], ["Ti", "4i", 0.2233, 0, 0.3248], ["Ti", "4i", 0.3352, 0, 0.0007], ["Nb", "4i", 0.4414, 0, 0.672], ["Al", "2a", 0, 0, 0]], "relaxed_in": "r²SCAN", "starting_structure": "a calculated one from the Alexandria database"}, "ground_state": {"method": "r²SCAN", "program": "our DFT code", "energy_above_hull_meV_per_atom": 75, "magnetic_order": "none"}, "run_times": {"this_property": ["Our DFT code, r²SCAN single point with Bader charges (9 atoms, 648 k-points): 20 s on 16 vCPUs (AMD EPYC)."]}}